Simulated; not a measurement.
{"formula": "La2Ir4AgGe3", "space_group": "P-4m2", "property": "optical response and colour of a metal", "method": {"name": "r²SCAN", "program": "dft", "known_error": "In our tests on 21 metals, its reflectance near 633 nm missed the measured one by 4 percentage points in the median, but by 19 to 28 in copper, TiN and AuAl₂, and in an earlier test by 38 in VN."}, "notes": ["The spectrum is that of independent particles, without local fields or spin–orbit coupling. The free electrons' damping isn't calculated, but taken as 0.1 eV. The transitions between bands are smeared by 0.1 eV, and their lifetimes, which would smooth peaks and dips, are left out.", "A reflectance is a flat surface's at normal incidence, and the colour is that of its mirror reflection in daylight. They and ε are means over polarisations. The film is free-standing and has that mean ε, and the sunlight is AM1.5G. The sphere is far smaller than the wavelength, and a value for a range is a mean over photon energy. The dip is the lowest clear local minimum from 390 to 750 nm, and its place is only rough.", "r²SCAN misplaces the f levels of La, so the transitions from or to them are unreliable.", "The lowest plasmon is taken as the first energy at which ε₁ rises through zero with an ε₂ under 2, or under 5 if that zero is sharp. The strongest peak of energy loss can lie far higher. Over 8 eV ε₁ often grazes zero, so the plasmon can be many eV wide, and another zero could have counted. Its energy hasn't been tested against measurement."], "structure": {"cell": {"a": 4.228, "c": 10.66}, "sites": [["La", "2g", 0, 0.5, 0.2519], ["Ir", "1a", 0, 0, 0], ["Ir", "1b", 0.5, 0.5, 0], ["Ir", "2g", 0, 0.5, 0.6481], ["Ag", "1c", 0.5, 0.5, 0.5], ["Ge", "1d", 0, 0, 0.5], ["Ge", "2g", 0, 0.5, 0.8767]], "relaxed_in": "r²SCAN", "starting_structure": "a calculated one from the Alexandria database"}, "values": {"unscreened_plasma_energy_of_free_electrons_eV": 3.26, "least_unscreened_plasma_energy_over_polarisations_eV": 2.41, "polarisation_of_plasmon_and_onset": "across c", "lowest_plasmon_eV": 14.44, "interband_onset_eV": null, "reflectance_percent": {"450 nm": 51, "550 nm": 48, "633 nm": 54, "650 nm": 55}, "permittivity_at_633_nm": {"ε1": 0.45, "ε2": 21}, "dip_in_reflectance": {"wavelength_nm": 520, "reflectance_percent": 47}, "interband_ε2": {"0.5 eV": 45, "0.75 eV": 29, "1 eV": 23, "1.25 eV": 30, "1.5 eV": 27, "2 eV": 20, "3 eV": 15, "5 eV": 8.3}, "colour_CIELAB": {"L*": 76, "a*": 4, "b*": -1, "C*": 5}, "sunlight_absorbed_by_an_opaque_piece_percent": 46, "daylight_through_a_10_nm_film_percent": 25, "width_of_hyperbolic_range_eV": 0.0, "absorption_of_a_small_sphere_in_water_um2_per_um3": {"400 to 700 nm": 14, "700 to 1350 nm": 4.6}, "mean_interband_ε2_from_800_to_2500_nm": 30}, "ground_state": {"method": "r²SCAN", "program": "dft", "energy_above_hull_meV_per_atom": 88, "magnetic_order": "none"}, "notes_on_the_results": {"notes": ["The free electrons' plasma energy is 3.26 eV (3.6 across c and 2.4 along c). The plasmon is given for light polarised across c, where the crystal conducts best. That polarisation's ε₁ first rises through zero at 0.87 eV, but with an ε₂ of 18 that is too damped to count as a plasmon. The lowest zero that is sharp, or has little loss, is the plasmon at 14.44 eV.", "Up to 8 eV, the mean ε₂ of the transitions between bands has a local peak of 32 at 1.4 eV. For light polarised across c, the ε₂ of the transitions between bands is already over 1 at 0.3 eV, the lowest energy that is looked at, so no onset is given. A clear window, in which it stays under 1 just above the plasmon, is looked for only where the plasmon lies under 5 eV.", "At 633 nm, by axis, ε is 1.8 + 23i across c and −2.2 + 18i along c.", "The absorption of a small sphere of it in water has no strong, clear peak between 0.5 and 5 eV, but rises to 53 μm² per μm³ by 5 eV. The sphere's plasmon needs ε₁ near −3.5 and a small ε₂.", "From 5.66 eV to 6.51 eV, ε₁ is negative for one polarisation and positive for another, and that is the widest of several such stretches. But to count as hyperbolic it has to be larger in size than ε₂ in both, and no such range is 0.05 eV wide. Within that stretch it comes nearest at 5.95 eV, where ε is 0.46 + 7.9i across c and −0.52 + 8.4i along c."]}, "run_times": {"this_property": ["r²SCAN single point with independent-particle optics (10 atoms, 300 k-points, 75-point k-mesh for the optics, 179 bands, k·p interpolation between the k-points): 3.2 min on 4 vCPUs (Intel Xeon)."]}}